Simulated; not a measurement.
{"formula": "AgCl", "space_group": "Fm-3m", "property": "the elastic constants, and the bulk, shear and Young's moduli", "method": {"name": "small strains, starting from the crystal as relaxed in vdW-DF2", "program": "VASP 6.6.1", "run_in": "vdW-DF2", "as_run": ["VASP strained the relaxed crystal, in vdW-DF2."], "in_general": "The cell is strained slightly along each independent direction, its atoms are relaxed, and the elastic constants are read from the stresses, in the ground state's own method and magnetic order. The moduli are Hill's means for a dense polycrystal at 0 K. They say how a perfect crystal gives at first, and nothing of when it yields or breaks. Our DFT code, VASP or ABINIT gives the forces and stresses, and our own scripts fit the constants to them. Outside our DFT code they also relax the atoms, and they correct VASP's stress for its cutoff."}, "notes": ["VASP strained the relaxed crystal, in vdW-DF2."], "structure": {"cell": {"a": 5.785}, "sites": [["Ag", "4a", 0, 0, 0], ["Cl", "4b", 0.5, 0.5, 0.5]], "relaxed_in": "vdW-DF2", "starting_structure": "a measured one from the Crystallography Open Database"}, "values": {"bulk_modulus_in_GPa": 38, "shear_modulus_in_GPa": 8, "Young's_modulus_in_GPa": 22}, "notes_on_the_results": {"notes": ["Elastic constants in GPa (atoms relaxed under strains of about 1%): C₁₁ = 50.9, C₁₂ = 31.6, C₄₄ = 7.0.", "A polycrystal, by Hill's mean: bulk modulus 38.0 GPa, shear modulus 8.0 GPa, Young's modulus 22.3 GPa, Poisson's ratio 0.40."]}, "run_times": {"this_calculation": ["The learned potential PET-OMat, finite-difference Hessian to precondition DFT's relaxation, 2 runs (2 atoms): 1 s each on 4 vCPUs (AMD EPYC).", "VASP, vdW-DF2 relaxation in a fixed cell for the elastic constants, 2 runs (2 atoms, 1,024 k-points, 1 step): 35 to 36 s each on 16 vCPUs (AMD EPYC).", "Together these used 19 vCPU-minutes."]}}